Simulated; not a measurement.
{"formula": "Ag4Ga", "space_group": "I4/m", "property": "optical response and colour of a metal", "method": {"name": "r²SCAN", "program": "dft", "known_error": "In our tests on 21 metals, its reflectance near 633 nm missed the measured one by 4 percentage points in the median, but by 19 to 28 in copper, TiN and AuAl₂, and in an earlier test by 38 in VN."}, "notes": ["The spectrum is that of independent particles, without local fields or spin–orbit coupling. The free electrons' damping isn't calculated, but taken as 0.1 eV. The transitions between bands are smeared by 0.1 eV, and their lifetimes, which would smooth peaks and dips, are left out.", "A reflectance is a flat surface's at normal incidence, and the colour is that of its mirror reflection in daylight. They and ε are means over polarisations. The film is free-standing and has that mean ε, and the sunlight is AM1.5G. The sphere is far smaller than the wavelength, and a value for a range is a mean over photon energy.", "r²SCAN puts the filled d bands of Ag too high, so any transitions from them begin too low, in a true metal by some tenths of an eV.", "The lowest plasmon is taken as the first energy at which ε₁ rises through zero with an ε₂ under 2, or under 5 if that zero is sharp."], "values": {"unscreened_plasma_energy_of_free_electrons_eV": 7.83, "least_unscreened_plasma_energy_over_polarisations_eV": 7.76, "polarisation_of_plasmon_and_onset": "none, as they are those of the mean ε", "lowest_plasmon_eV": null, "interband_onset_eV": null, "reflectance_percent": {"450 nm": 70, "550 nm": 73, "633 nm": 80, "650 nm": 81}, "permittivity_at_633_nm": {"ε1": -16, "ε2": 9.1}, "interband_ε2": {"0.5 eV": 59, "0.75 eV": 63, "1 eV": 38, "1.25 eV": 17, "1.5 eV": 9.9, "2 eV": 8.2, "3 eV": 5.1, "5 eV": 3.5}, "plasmonic_quality_−ε1/ε2_at_633_nm": 1.8, "colour_CIELAB": {"L*": 89, "a*": 3, "b*": 4, "C*": 5}, "sunlight_absorbed_by_an_opaque_piece_percent": 18, "daylight_through_a_10_nm_film_percent": 35, "width_of_hyperbolic_range_eV": 0.0, "absorption_of_a_small_sphere_in_water_um2_per_um3": {"400 to 700 nm": 21, "700 to 1350 nm": 1.6}, "mean_interband_ε2_from_800_to_2500_nm": 38}, "structure": {"cell": {"a": 6.418, "c": 4.132}, "sites": [["Ag", "8h", 0.1993, 0.3939, 0], ["Ga", "2a", 0, 0, 0]], "relaxed_in": "r²SCAN", "starting_structure": "a calculated one from the Alexandria database"}, "ground_state": {"method": "r²SCAN", "program": "dft", "energy_above_hull_meV_per_atom": 22, "magnetic_order": "none"}, "notes_on_the_results": {"notes": ["The free electrons' plasma energy is 7.83 eV (7.9 across c and 7.8 along c). The mean ε₁ first rises through zero at 7.81 eV, but with an ε₂ of 2.3 that is too damped to count as a plasmon. With such a loss a zero counts only if its width is under a fifth of its energy, and this one's width is 7.17 eV. The mean ε has no plasmon up to 23 eV.", "Up to 8 eV, the mean ε₂ of the transitions between bands has a local peak of 67 at 0.6 eV. It is already over 1 at 0.3 eV, the lowest energy that is looked at, so no onset is given.", "The absorption of a small sphere of it in water has no strong, clear peak between 0.5 and 5 eV, but rises to 120 μm² per μm³ by 5 eV. The sphere's plasmon needs ε₁ near −3.5 and a small ε₂."]}, "run_times": {"this_property": ["r²SCAN single point with independent-particle optics (5 atoms, 768 k-points, 384-point k-mesh for the optics, 72 bands, k·p interpolation between the k-points): 49 s on 4 vCPUs (AMD EPYC)."]}}